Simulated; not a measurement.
{"formula": "Li5MnI8", "space_group": "Cmmm", "property": "magnetocrystalline anisotropy and orbital moments", "method": {"name": "r²SCAN with spin–orbit coupling, by second variation with a local stand-in for r²SCAN's exchange–correlation kernel in the spins' response", "program": "dft", "known_error": "On 20 ferromagnetic metals in our tests, given their measured structures and orders, it had the measured easy direction for 15 and the anisotropy constant within a factor of two for 10, but another order can reverse its sign."}, "notes": ["These values belong to the calculated collinear order, which may well not be the real one, and another order would have others.", "The finest k-mesh has 1,000 points, with 222 empty bands and a smearing of 0.1 eV.", "An element's sites are numbered as they come in the structure.", "The remaining notes are on the crystal's structure and ground state.", "r²SCAN+U+rVV10 can choose the wrong magnetic order, or give one to a crystal that really has none."], "caution": "The crystal's structure or ground state is in some doubt; see the notes after the results.", "structure": {"cell": {"a": 8.3, "b": 11.992, "c": 8.26}, "sites": [["Li", "2a", 0, 0, 0], ["Li", "8m", 0.25, 0.25, 0.2451], ["Mn", "2d", 0, 0, 0.5], ["I", "4i", 0, 0.2578, 0], ["I", "4j", 0, 0.2461, 0.5], ["I", "8o", 0.2384, 0, 0.2607]], "relaxed_in": "r²SCAN+U+rVV10 (U = 1.7 eV on Mn)", "starting_structure": "a calculated one, made by putting other elements into a structure from the Materials Project or the Crystallography Open Database and relaxing it with the learned potential PET-OMat"}, "values": {"anisotropy_constant_MJ_per_m3": null}, "ground_state": {"method": "r²SCAN+U+rVV10", "program": "dft", "energy_above_hull_meV_per_atom": 36, "magnetic_order": "ferromagnetic", "kind_of_order_is_decided_in_this_method": false}, "notes_on_the_results": {"notes": ["None of the figures below is given as a value, since it is an oxide or a halide that comes out as a metal, which is often false and then spoils the anisotropy.", "Spin–orbit coupling is added to the collinear state by second variation. In r²SCAN the spin moments within atomic spheres are Mn 4.18, I3 −0.07 μB. This calculation leaves out the U, so its moments and gap differ from the ground state's. The net spin moment gives μ₀M = 0.11 T.", "The easiest direction comes out as b. Spins along a cost 3.68 meV per magnetic atom more, and along c, the hardest, 5.33. The barrier between the first two is K = 1.44 MJ/m³, to within about 0.09 from the k-points and their smearing.", "Orbital moments within atomic spheres, in second variation, with the spins along b and then along a, and positive where parallel to the atom's spin: Mn 0.076 and 0.040; I1 0.006 and 0.010; I2 −0.001 and −0.006; I3 0.026 and 0.018 μB.", "The remaining notes are on the crystal's structure and ground state.", "The magnetic order is undecided, since the lowest states are too close to rank with confidence.", "The crystal comes out as a metal with its U, which suits insulators: a U favours moments, and an order of charges or orbitals that would open a gap can be missed.", "Spin–orbit coupling takes the ground state's density of states at the Fermi level from 0.28 to 0.38 per eV per atom."]}, "run_times": {"this_property": ["r²SCAN single point with force-theorem magnetic anisotropy, 2 runs (14 atoms, 5×5×5 k-mesh, spin-polarised): 1.7 min and 7.9 min (10×10×10 k-mesh for the non-self-consistent bands) on 16 vCPUs (Intel Xeon).", "pymatgen, Ewald sums of magnetic dipoles: 1 s on 4 vCPUs (Intel Xeon).", "Together these used 2.6 vCPU-hours."]}}